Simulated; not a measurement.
{"title": "A matched pair for the selective deposition of Mo: Mo(PhEt)₂, with aniline as the inhibitor, on W(110) and on Si₃N₄", "precursor": "Mo(PhEt)₂ [bis(ethylbenzene)molybdenum]", "inhibitor": "aniline", "co-reactant": "H₂ [hydrogen]", "series": ["Selective deposition: each precursor, after aniline, on two surfaces. The first is bare W(110), and the second is amorphous Si₃N₄ with 4.3 NH₂ and 4.3 NH per nm²", "Selective deposition: Mo(PhEt)₂ [bis(ethylbenzene)molybdenum], after each inhibitor, on two surfaces. The first is bare W(110), and the second is amorphous Si₃N₄ with 4.3 NH₂ and 4.3 NH per nm²"], "method": "Plane-wave PAW DFT, on periodic slabs. Learned potentials quenched any glass and proposed the poses and paths, and r²SCAN+rVV10 refined the lowest, so it gives the structures, bond lengths and charges. The other functionals' energies are single points on those structures, with hybrids only where the slab has a gap. A lower pose or path may exist, and only a few sorts of first reaction were searched. On a layer those were up to three sorts at what is left of the surface, and one attack on the inhibitor.", "known_errors": "Such calculations failed our test of whether they predict a measured selectivity. A kinetic rule, which we fixed beforehand, turned their energies into a call of growth on one surface, on the other, or with no selectivity. It was right for 22 of 50 published cases (44%), where always saying “no selectivity” is right for 25. Of the 25 selective cases it got 6 and had 3 backwards, and it called 9 of the other 25 selective. Where all the functionals agreed it was right for 19 of 38. On 24 further cases it got 11, as does that same guess. This tests the slabs, the energies and that rule together, and says nothing of any one energy's accuracy. The simpler comparisons of rates that are given here weren't tested themselves, and neither they nor the methods' agreement should be read as a forecast of whether or where a film grows. Each surface is one small, ideal patch, which is taken to stay as it is. A rate is that of the most reactive site that was found, however scarce, so a face with few such sites can seem as reactive as one with many. Steps, grain boundaries, dirt, later reactions, the precursor's decomposition in the gas and the growth of nuclei are left out, so a ratio of first steps' rates isn't a film's selectivity. This method's transition states missed our check against measurements: r²SCAN+rVV10 put 18 of 19, mostly of small molecules on silicon and metals, lower against the gas than experiments do, and was off by 0.38 eV on average (76% of their mean size, or 3.7 decades in a rate at 250 °C), and rev-vdW-DF2 by 0.30 eV (59%). A second check judged r²SCAN+rVV10's mean errors by pass marks that we fixed beforehand. Its measurements are mostly of small molecules, and its desorptions mostly of weakly bound ones, near 200 K. The 55 free-energy barriers to desorption from metals were 22% off, mostly too high, which passes, but is no better than guessing one value for all (rev-vdW-DF2 was 30% off, mostly too low, and misses). Without Au and Ag r²SCAN+rVV10's error is 32%, which would miss. The 31 on bare oxides and graphite were 18% off, which passes (rev-vdW-DF2 was 29% off, and misses). The 20 prefactors of desorption were 1.5 decades off, mostly too high, which only just passes, but is no better than guessing one value for all. The 16 free-energy barriers to a first reaction on metals were 26% off, mostly too low, which misses (rev-vdW-DF2 was 26% off, mostly too low, and misses). The 14 free-energy barriers to a layer's decomposition on metals were 51% off, mostly too high, which misses, and is no better than guessing one value for all (rev-vdW-DF2 was 50% off, and misses). The worst was four times too high, in a perfect layer that left its fragments no free site, and 3 more layers gave no value. The 10 chances that a precursor reacts at a collision were 4.2 decades off, too high in 8, which misses, and is no better than guessing one value for all (rev-vdW-DF2 was 4.0 decades off, too high in 8, and misses). About half of those references are our estimates from the dose that saturates a face, whereas the calculation is for its best site. The 12 chances that H₂ or CH₄ reacts at a collision with a metal were 1.6 decades off, too high in 12, which passes (rev-vdW-DF2 was 1.0 decades off, too high in 10, and passes). The 43 full layers' densities were 27% off, which misses. On metals the outcome was right for 42 of 43 molecules that react on heating, and 18 of 27 that leave whole, which misses. Another 5 of its slowest cases hadn't ended. No rate was checked for a precursor of Mo, Ru or Hf, on a native oxide, or for any precursor on a layer. The Si₃N₄ slab isn't in its lowest form. The values here count from the slab as it was prepared, unless they say otherwise.", "definitions": "Energies are electronic ones, in eV, with no zero-point term. A binding energy, a top and a reaction energy count from the surface and the molecule apart, and are negative where they lie lower. A reaction's top is its highest saddle, or what stands in for one, and its products may lie higher still. Its barrier is that top above the whole molecule's bound state, as it's given. No barrier was searched between that state and the gas or a path's start, so the desorption barrier is taken as the binding's size. A reaction's values are those of the site where its path was followed, and its product may lie lower at another. A table of the fastest reaction's rates takes each method's own fastest at each temperature. But on a layer each reaction's way in from the gas was followed too, and gives the top where it's the harder step. A layer's loss counts from the intact layer, with any co-reactant apart. It's that of one of the better-held molecules, so a weaker one may go sooner, and the last ones later. A method that has no value for it is given r²SCAN+rVV10's in the fates. Those and the uptakes are a freshly dosed layer's, before any co-reactant. A star marks what is bound to the surface, and ·H a molecule or ligand that has taken up a hydrogen.", "rates": {"about": "Rates are by transition-state theory, from each named method's energies on r²SCAN+rVV10's structures, with a value for each temperature. The spread is the range of the methods' logarithms. rev-vdW-DF2 and optB88-vdW are close kin, so their agreement shows little. Gases are ideal, with their translation, rigid rotation, symmetry number and spin. Calculated vibrations are r²SCAN+rVV10's harmonic ones, of the whole molecule and of the surface's light atoms that it engages. A small imaginary one counts as real, and any under 50 cm⁻¹ is raised to that. Estimated vibrations come from a rule of ours, which turns a gas's rigid motions into soft vibrations and is fitted to calculated ones, so their prefactors are only typical ones. On 919 calculated states, most of them outside that fit, it misses the free energy's thermal part by 12% on average (about 13-fold in a rate at 280 °C), and by far more with bulky ligands, so it's shifted to match a like calculated state where there is one. For a bulky precursor that is bonded or reacting on an insulator's layer, that shift instead comes from fits of ours to how tightly its structure is held, made on about 4,000 calculated states. With each face left out in turn, they miss those states' thermal part by 5% on average (about threefold in a rate at 250 °C). They're less sure in the most crowded states, and at a top that is no saddle. On a conductor's layer the same fits are used, and are less sure, since they were made on insulators. They're corrected there by half of their mean miss on the clean face, for that precursor or else for others. Every site is taken to cover 0.2 nm², to match the calculated one, to ignore its neighbours and to trap each molecule that strikes it while it's empty. Desorption follows from that by detailed balance. “At once” marks a constant over kT/h, about 10¹³ s⁻¹, where this theory fails and no spread is given. A reaction's rate is how fast an unreacted site is converted for good, if that were its only reaction. A product can fall back until its by-product leaves, or until a further step uses it up, which is assumed to take a second. Only the time that a site spends unreacted is counted, so a rate can exceed that step's. A layer's group that leaves as a molecule counts as lost only once it's in the gas. An H atom that splits off an arriving molecule on a metal is assumed not to return. The rate includes the wait for a molecule, so it can't exceed the collisions, and methods that all reach that limit may still differ on the barrier. Tunnelling, other conformers and a weakly bound molecule's free gliding are left out, so the spread isn't the whole error. These are single steps on an ideal face, and not rates of growth.", "celsius": [150, 250, 350], "pressures_Pa": {"precursor": 10, "inhibitor": 100, "co-reactant": 100}}, "surfaces": {"W(110)": {"is": "bare W(110)", "work_function_eV": {"r²SCAN+rVV10": 4.99}}, "Si₃N₄": {"is": "amorphous Si₃N₄ with 4.3 NH₂ and 4.3 NH per nm²", "note": "This is one patch of 1.2 nm² of one glass, whose sites differ from each other and from other patches'. Its top has tetrahedra that share an edge, which may be unusually reactive.", "slab's_band_edges_from_the_vacuum_eV": {"r²SCAN+rVV10": {"highest_filled": -4.53, "lowest_empty": -0.76}, "HSE06-D3(BJ)": {"highest_filled": -5.15, "lowest_empty": -0.75}}}}, "precursor_on_the_clean_surfaces": {"W(110)": {"cell": "1.13 nm², 64 atoms before the gas, 3×3 k-points and 510 eV", "doubts": ["Some of these results are doubtful; see the notes after them."], "whole_molecule": {"held_by": "4 bonds between its Mo and the face's W and 9 bonds between its C and the face's W", "shortest_distances_Å": {"its Mo to the face's W": 2.65, "its C to the face's W": 2.22}, "its_most_stretched_bond": "Mo–C, by 135%", "bader_charge_of_the_bound_molecule_e": -1.42, "binding_energy_eV": {"r²SCAN+rVV10": -4.71, "rev-vdW-DF2": -4.07, "optB88-vdW": -3.85, "spread": "0.86 eV (18%)"}, "vibrations": "calculated", "desorption": {"log10_rate_constant_per_second": {"r²SCAN+rVV10": [-39.1, -28.1, -20.8], "rev-vdW-DF2": [-31.5, -22.0, -15.6], "optB88-vdW": [-28.8, -19.8, -13.8], "spread": [10.3, 8.3, 7.0]}}}, "fastest_reaction_by_r²SCAN+rVV10_at_250_C": {"equation": "Mo(PhEt)₂ → C₁₆H₁₉Mo* + H*, by C–H scission", "doubts": ["Its top is the highest structure on the lowest way through all that DFT's search calculated, and may be no true saddle.", "Some of these results are doubtful; see the notes after them."], "sort": "scission of one of its C–H bonds", "lengths_at_its_top_Å": {"C–H, parting": 1.53}, "bader_charge_of_the_gas's_atoms_at_its_end_e": -2.12, "reaction_energy_eV": {"r²SCAN+rVV10": -5.21, "rev-vdW-DF2": -4.49, "optB88-vdW": -4.25, "spread": "0.96 eV (18%)"}, "vibrations": "calculated", "notes_on_the_results": {"doubts": ["An approximate top stands in for its transition state, so its rate is rough.", "On its path the molecule comes near its periodic image, so the values include that contact.", "Its reaction energy is that of a lower form of the product, to which no way was calculated."]}}, "notes_on_the_results": {"doubts": ["The bound molecule comes within 1.8 Å of its periodic image, so its energy includes that contact.", "The bound molecule has a bond far longer than in the gas (Mo–C, by 135%), so it's only loosely called whole. Its binding, and the barriers that count from it, are those of a molecule that has already opened or partly come apart."]}}}, "inhibitor_on_the_clean_surfaces": {"W(110)": {"cell": "1.13 nm², 64 atoms before the gas, 3×3 k-points and 510 eV", "whole_molecule": {"held_by": "10 bonds between its C and the face's W and 1 bond between its N and the face's W", "shortest_distances_Å": {"its C to the face's W": 2.19, "its N to the face's W": 2.28}, "its_most_stretched_bond": "C–C, by 6%", "bader_charge_of_the_bound_molecule_e": -1.12, "binding_energy_eV": {"r²SCAN+rVV10": -3.68, "rev-vdW-DF2": -3.2, "optB88-vdW": -2.91, "spread": "0.77 eV (21%)"}, "vibrations": "calculated", "desorption": {"log10_prefactor_per_second_at_250_C": 19.5, "log10_rate_constant_per_second": {"r²SCAN+rVV10": [-24.6, -10.4], "rev-vdW-DF2": [-18.8, -11.5, -6.5], "optB88-vdW": [-15.3, -8.7, -4.2]}}}, "fastest_reaction_by_r²SCAN+rVV10_at_250_C": {"equation": "aniline → NHPh* + H*, by N–H scission", "doubts": ["Some of these results are doubtful; see the notes after them."], "sort": "scission of its N–H bond", "lengths_at_its_top_Å": {"N–H, parting": 1.38}, "bader_charge_of_the_gas's_atoms_at_its_end_e": -1.82, "barrier_eV": {"rev-vdW-DF2": 0.89, "optB88-vdW": 0.91}, "top_eV": {"r²SCAN+rVV10": -2.77, "rev-vdW-DF2": -2.31, "optB88-vdW": -2.0, "spread": "0.77 eV (28%)"}, "vibrations": "calculated", "log10_prefactor_per_second_at_250_C": 13.5, "notes_on_the_results": {"doubts": ["By r²SCAN+rVV10 at 250 °C its H could return within a second, so its rate holds only if that H is carried off.", "Its reaction energy is that of a lower form of the product, to which no way was calculated."]}}, "log10_rate_of_the_fastest_reaction_per_site_per_second": {"r²SCAN+rVV10": [4.4, 5.3, 5.3], "rev-vdW-DF2": [4.8, 5.3, 5.3], "optB88-vdW": [4.5, 5.3, 5.3], "spread": [0.4, 0.0, 0.0]}, "other_reactions": [{"equation": "aniline → C₆H₆N* + H*, by C–H scission", "r²SCAN+rVV10": {"top_eV": -2.75}}]}, "Si₃N₄": {"cell": "1.16 nm², 105 atoms before the gas, 1×1 k-points and 510 eV", "whole_molecule": {"held_by": "1 hydrogen bond between its H and the face's N", "shortest_distances_Å": {"its H to the face's N": 2.11}, "bader_charge_of_the_bound_molecule_e": -0.02, "binding_energy_eV": {"r²SCAN+rVV10": -0.89, "rev-vdW-DF2": -0.82, "optB88-vdW": -0.97, "HSE06-D3(BJ)": -0.98, "ωB97M-V": -0.91, "spread": "0.16 eV (18%)"}, "vibrations": "calculated", "desorption": {"log10_prefactor_per_second_at_250_C": 17.1, "log10_rate_constant_per_second": {"r²SCAN+rVV10": [7.8, 9.6, 10.8], "rev-vdW-DF2": [8.7, 10.3, 11.4], "optB88-vdW": [6.8, 8.8, 10.1], "HSE06-D3(BJ)": [6.8, 8.8, 10.1], "ωB97M-V": [7.6, 9.4, 10.7], "spread": [1.9, 1.5, 1.3]}}}, "fastest_reaction_by_r²SCAN+rVV10_at_250_C": {"equation": "aniline → NHPh* + H*, by N–H scission, opening one of the face's Si–N bonds", "sort": "scission of its N–H bond", "lengths_at_its_top_Å": {"N–H, parting": 1.36, "N–Si, parting": 1.89, "H–N, forming": 1.26, "N–Si, forming": 2.05}, "bader_charge_of_the_gas's_atoms_at_its_end_e": -0.46, "barrier_eV": {"r²SCAN+rVV10": 1.58, "rev-vdW-DF2": 1.53, "optB88-vdW": 1.59, "HSE06-D3(BJ)": 1.59, "ωB97M-V": 1.71, "spread": "0.18 eV (11%)"}, "top_eV": {"r²SCAN+rVV10": 0.69, "rev-vdW-DF2": 0.71, "optB88-vdW": 0.62, "HSE06-D3(BJ)": 0.61, "ωB97M-V": 0.8, "spread": "0.19 eV (28%)"}, "vibrations": "calculated"}, "log10_rate_of_the_fastest_reaction_per_site_per_second": {"r²SCAN+rVV10": [-8.0, -6.9, -7.6], "rev-vdW-DF2": [-8.3, -7.6, -8.0], "optB88-vdW": [-7.1, -6.1, -6.9], "HSE06-D3(BJ)": [-7.1, -6.0, -6.8], "ωB97M-V": [-7.6, -7.5]}, "other_reactions": [{"equation": "NH₂* + aniline → NHPh* + NH₃", "r²SCAN+rVV10": {"top_eV": 0.96}}]}}, "inhibitor_layers": {"W(110)": {"form": "a layer of C₆H₆N from aniline, held by N–W and C–W bonds (aniline → C₆H₆N* + ½ H₂)", "molecules_in_the_cell": 4, "molecules_per_nm2": 2.7, "height_Å": 3.5, "bonds_to_the_face": {"N–W": {"for_each_molecule": 2.0, "mean_Å": 2.21}, "C–W": {"for_each_molecule": 6.0, "mean_Å": 2.4}}, "share_of_the_face_hidden_from_above": 0.9, "widest_opening_from_above_Å": 1.9, "widest_opening_with_one_missing_Å": 4.2, "energy_of_adding_the_first_eV": {"r²SCAN+rVV10": -3.16, "rev-vdW-DF2": -2.84, "optB88-vdW": -2.62, "spread": "0.54 eV (17%)"}, "loss_by_H₂": {"equation": "C₆H₆N* + H₂ → aniline + H*", "doubts": ["Some of these results are doubtful; see the notes after them."], "note": "In r²SCAN+rVV10 its top is crossed far faster than this, and the rate is set by the escape of what leaves.", "reaction_energy_with_the_by_product_in_the_gas_eV": {"rev-vdW-DF2": 1.9, "optB88-vdW": 1.74}, "vibrations": "calculated", "notes_on_the_results": {"doubts": ["Its path passes through a minimum at -1.43 eV in r²SCAN+rVV10, and its rate includes the wait there, with another state's vibrations standing in for that minimum's.", "The layer is crowded, in that its weakest molecule gains 1.6 eV less than a lone one in r²SCAN+rVV10. Any one molecule's loss can relieve that, so a fast loss may only thin the layer."]}}}, "Si₃N₄": {"no_layer": "No layer was built, since by r²SCAN+rVV10 the whole molecule leaves within a second even at 100 °C, and no reaction that was found would leave a lasting product within an hour at 1 kPa and up to 400 °C."}}, "precursor_on_a_full_layer": {"W(110)": {"cell": "1.48 nm², with 136 atoms in the slab and its layer, 2×2 k-points and a cutoff of 510 eV", "not_searched": ["No attack on the inhibitor was searched, since none of the usual sorts suits it and this precursor."], "whole_molecule": {"held_by": "no bond or hydrogen bond, going by distances", "shortest_distances_Å": {"its H to an inhibitor's H": 2.03}, "height_of_its_Mo_above_the_undisturbed_layer's_highest_heavy_atom_Å": 1.5, "bader_charge_of_the_bound_molecule_e": 0.06, "binding_energy_eV": {"r²SCAN+rVV10": -0.99, "rev-vdW-DF2": -0.85, "optB88-vdW": -1.17, "spread": "0.32 eV (32%)"}, "vibrations": "estimated", "desorption": {"log10_prefactor_per_second_at_250_C": 18.4, "log10_rate_constant_per_second": {"r²SCAN+rVV10": [8.0, 10.0, 11.4], "rev-vdW-DF2": [9.7, 11.4, 12.5], "optB88-vdW": [5.8, 8.3, 9.9], "spread": [3.9, 3.1, 2.6]}}}, "fastest_reaction_by_r²SCAN+rVV10_at_250_C": {"equation": "Mo(PhEt)₂ → C₁₆H₁₉Mo* + H*, by C–H scission", "doubts": ["Some of these results are doubtful; see the notes after them."], "sort": "scission of one of its C–H bonds", "lengths_at_its_top_Å": {"C–H, parting": 1.4}, "barrier_eV": {"r²SCAN+rVV10": 1.19, "rev-vdW-DF2": 1.27, "optB88-vdW": 1.45, "spread": "0.26 eV (22%)"}, "top_eV": {"r²SCAN+rVV10": 0.2, "rev-vdW-DF2": 0.42, "optB88-vdW": 0.28, "spread": "0.22 eV (110%)"}, "reaction_energy_eV": {"r²SCAN+rVV10": -0.86, "rev-vdW-DF2": -0.54, "optB88-vdW": -0.7, "spread": "0.32 eV (37%)"}, "vibrations": "estimated", "log10_prefactor_per_second_at_250_C": 12.5, "notes_on_the_results": {"doubts": ["By r²SCAN+rVV10 at 250 °C its H could return within a second, so its rate holds only if that H is carried off."]}}, "log10_rate_of_the_fastest_reaction_per_site_per_second": {"r²SCAN+rVV10": [-2.8, -2.7, -2.6], "rev-vdW-DF2": [-5.4, -4.8, -4.4], "optB88-vdW": [-3.7, -3.4, -3.2], "spread": [2.6, 2.1, 1.8]}}}, "precursor_on_a_layer_with_one_molecule_missing": {"W(110)": {"cell": "1.48 nm², with 123 atoms in the slab and its layer, 2×2 k-points and a cutoff of 510 eV", "doubts": ["Some of these results are doubtful; see the notes after them."], "not_searched": ["No further reaction was searched, since in the learned potential the precursor reacts freely with the face itself."], "whole_molecule": {"held_by": "no bond or hydrogen bond, going by distances", "shortest_distances_Å": {"its H to the face's W": 2.92}, "height_of_its_Mo_above_the_undisturbed_layer's_highest_heavy_atom_Å": 3.2, "bader_charge_of_the_bound_molecule_e": 0.02, "binding_energy_eV": {"r²SCAN+rVV10": -1.06, "rev-vdW-DF2": -0.91, "optB88-vdW": -1.2, "spread": "0.29 eV (27%)"}, "vibrations": "estimated", "desorption": {"log10_prefactor_per_second_at_250_C": 18.4, "log10_rate_constant_per_second": {"r²SCAN+rVV10": [7.1, 10.8], "rev-vdW-DF2": [8.9, 10.7, 12.0], "optB88-vdW": [5.5, 8.0, 9.6]}}}, "fastest_reaction_by_r²SCAN+rVV10_at_250_C": {"equation": "Mo(PhEt)₂ → C₁₆H₁₉Mo* + H*, by C–H scission", "doubts": ["Some of these results are doubtful; see the notes after them."], "sort": "scission of one of its C–H bonds", "lengths_at_its_top_Å": {"C–H, parting": 1.41}, "barrier_eV": {"r²SCAN+rVV10": 0.25, "rev-vdW-DF2": 0.41, "optB88-vdW": 0.64, "spread": "0.39 eV (156%)"}, "top_eV": {"r²SCAN+rVV10": -0.81, "rev-vdW-DF2": -0.51, "optB88-vdW": -0.56, "spread": "0.30 eV (37%)"}, "reaction_energy_eV": {"r²SCAN+rVV10": -1.83, "rev-vdW-DF2": -1.45, "optB88-vdW": -1.54, "spread": "0.38 eV (21%)"}, "vibrations": "estimated", "notes_on_the_results": {"doubts": ["By r²SCAN+rVV10 at 250 °C its H could return within a second, so its rate holds only if that H is carried off."]}}, "log10_rate_of_the_fastest_reaction_per_site_per_second": {"r²SCAN+rVV10": [4.2, 4.1, 4.1], "rev-vdW-DF2": [4.1, 3.7, 2.9], "optB88-vdW": [4.2, 4.0, 3.3], "spread": [0.1, 0.4, 1.2]}, "notes_on_the_results": {"doubts": ["The bound precursor comes within 2.9 Å of its periodic image, so its energy includes that contact."]}}}}